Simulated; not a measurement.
{"formula": "Sr2PdCuAs4", "space_group": "Amm2", "property": "Bader charges", "method": {"name": "r²SCAN, with Bader's analysis of the density", "program": "our DFT code", "known_error": "In our tests on over 100 crystals, our DFT code's and VASP's mean charges of an element differed by 0.01 e in the median, and by about 0.3 e at most, in perchlorates, where our DFT code's match a calculation with all the electrons."}, "notes": ["Sites are numbered by element in the order of the structure's list, and are given only where an element's atoms differ by 0.05 e or more.", "A Bader charge is not an oxidation state: in a salt it's usually smaller, and in an alloy it also counts how the atoms share the space.", "Our own script averages the atoms' charges, and gives any maximum of the density on a bond between two like atoms of a non-metal or metalloid to those atoms.", "Electrons between the atoms, as in an electride, count as an atom's unless the density has a maximum there."], "values": {"mean_charges_e": {"Sr": 1.44, "Pd": -0.39, "Cu": 0.06, "As": -0.64}, "charges_of_unlike_sites_e": {"As1": -0.48, "As2": -0.75, "As3": -0.84, "As4": -0.48}, "mean_basin_volumes_Å3": {"Sr": 18.9, "Pd": 20.0, "Cu": 14.6, "As": 25.2}}, "structure": {"cell": {"a": 4.606, "b": 4.471, "c": 16.806}, "sites": [["Sr", "2a", 0, 0, 0], ["Sr", "2b", 0.5, 0, 0.2117], ["Pd", "2a", 0, 0, 0.7912], ["Cu", "2b", 0.5, 0, 0.4252], ["As", "2a", 0, 0, 0.361], ["As", "2a", 0, 0, 0.6393], ["As", "2b", 0.5, 0, 0.5704], ["As", "2b", 0.5, 0, 0.8572]], "relaxed_in": "r²SCAN", "starting_structure": "a calculated one from the Open Quantum Materials Database"}, "ground_state": {"method": "r²SCAN", "program": "our DFT code", "energy_above_hull_meV_per_atom": 23, "magnetic_order": "none"}, "run_times": {"this_property": ["Our DFT code, r²SCAN single point with Bader charges (8 atoms, 540 k-points): 44 s on 4 vCPUs (AMD EPYC)."]}}